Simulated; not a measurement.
{"formula": "Cu6AlSn", "space_group": "Pmm2", "property": "Bader charges", "method": {"name": "r²SCAN, with Bader's analysis of the density", "program": "our DFT code", "known_error": "In our tests on over 100 crystals, our DFT code's and VASP's mean charges of an element differed by 0.01 e in the median, and by about 0.3 e at most, in perchlorates, where our DFT code's match a calculation with all the electrons."}, "notes": ["Sites are numbered by element in the order of the structure's list, and are given only where an element's atoms differ by 0.05 e or more.", "A Bader charge is not an oxidation state: in a salt it's usually smaller, and in an alloy it also counts how the atoms share the space.", "Our own script averages the atoms' charges, and gives any maximum of the density on a bond between two like atoms of a non-metal or metalloid to those atoms.", "Electrons between the atoms, as in an electride, count as an atom's unless the density has a maximum there.", "The values leave out spin–orbit coupling.", "The remaining notes are on the crystal's structure and ground state.", "r²SCAN puts grey tin, the reference for Sn, about 0.1 eV per atom too far below white tin, the metal (against the real difference in Mehl et al., arXiv:2010.07168). So a metal's formation energy can be about 0.1 eV too high for each Sn atom, as our fit to measured intermetallics also finds, with a wide scatter. That changes its energy above the hull only where elemental Sn is a competing phase."], "structure": {"cell": {"a": 4.238, "b": 5.376, "c": 4.583}, "sites": [["Cu", "1a", 0, 0, 0], ["Cu", "1d", 0.5, 0.5, 0.3604], ["Cu", "2g", 0, 0.2646, 0.5353], ["Cu", "2h", 0.5, 0.2644, 0.8613], ["Al", "1b", 0, 0.5, 1.0284], ["Sn", "1c", 0.5, 0, 0.3632]], "relaxed_in": "r²SCAN", "starting_structure": "a guess, made by putting other elements into a known structure and scaling its cell"}, "values": {"mean_charges_e": {"Cu": -0.29, "Al": 1.46, "Sn": 0.29}, "charges_of_unlike_sites_e": {"Cu1": -0.23, "Cu2": -0.28, "Cu3": -0.3, "Cu4": -0.32}, "mean_basin_volumes_Å3": {"Cu": 13.2, "Al": 8.2, "Sn": 17.2}}, "ground_state": {"method": "r²SCAN", "program": "our DFT code", "energy_above_hull_meV_per_atom": 35, "magnetic_order": "none"}, "run_times": {"this_property": ["Our DFT code, r²SCAN single point with Bader charges (8 atoms, 864 k-points): 59 s on 4 vCPUs (AMD EPYC)."]}}